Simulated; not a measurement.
{"formula": "La8CoRuPt2", "space_group": "P2/m", "property": "magnetic ground state among collinear orders", "method": {"name": "r²SCAN", "program": "dft", "known_error": "On metals of V to Ni other than oxides and halides in our tests, it told rightly whether a magnet has a net moment or is an antiferromagnet in 82 of 96, made strong magnets' net moments 14% too large on average, and gave moments to 13 of 22 that have no magnetic order. Its competing phases and elements may have used any of our builds. Put on one zero, their energies agreed within 0.13 meV per atom in nine of ten, but about one magnetic run in fifty ended in another state."}, "notes": ["The values leave out spin–orbit coupling.", "r²SCAN puts the magnetic metals Cr, Fe and Co too low in energy beside many of their compounds, so one that has been made can seem unstable, most of all where that element is among its competing phases."], "values": {"magnetic_order": "none", "kind_of_order_is_decided_in_this_method": true, "net_moment_μB_per_formula_unit": 0.0}, "structure": {"cell": {"a": 6.58, "b": 8.572, "c": 6.935, "beta": 91.39}, "sites": [["La", "2m", 0.3605, 0, 0.2512], ["La", "2n", 0.3616, 0.5, 0.2518], ["La", "4o", 0.1387, 0.2444, 0.7824], ["Co", "1a", 0, 0, 0], ["Ru", "1b", 0, 0.5, 0], ["Pt", "2l", 0.5, 0.2495, 0.5]], "relaxed_in": "r²SCAN", "starting_structure": "a calculated one from the Alexandria database"}, "ground_state": {"method": "r²SCAN", "program": "dft", "energy_above_hull_meV_per_atom": 80}, "notes_on_the_results": {"notes": ["No lower state came from starting with parallel spins."]}}